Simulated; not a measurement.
{"formula": "KNpB12", "space_group": "Fm-3m", "property": "electric field gradients and quadrupole couplings", "method": {"name": "r²SCAN", "program": "dft", "known_error": "In our tests on 74 crystals, none a known magnet or with a U, 83 quadrupole couplings lay typically 10% from the measured ones, but small ones can be far off, and in four salts with nearly degenerate d orbitals Fe's Mössbauer splittings were mostly 1.6 to 3 times too large."}, "notes": ["The gradients are for atoms at rest. Vzz is the tensor's principal value of largest size. A coupling is the size of eQVzz/h, for the isotope's tabulated quadrupole moment Q (Stone, IAEA, INDC(NDS)-0833, 2021).", "Spin–orbit coupling is left out, which can move the gradients at and beside Np. In our tests it moved some heavy elements' by next to nothing, and Bi's in Bi₂Se₃ by over half.", "The gradients are those of the magnetic state, whose order, uneven filling of the orbitals or slight distortion can give a site a gradient or an asymmetry that the structure's symmetry forbids. Where it makes a site's atoms differ, the largest is given. An NQR line leaves out the hyperfine field of that order, which would split it.", "The remaining notes are on the crystal's structure and ground state.", "A partly filled 5f shell has several states in r²SCAN, and a calculation can end in one that is up to 0.1 eV per atom above the lowest, with another gap and another ranking of the magnetic orders. In our tests, r²SCAN's volumes for metals with moments on uranium, plutonium or americium ran from 6% too small to 15% too large.", "The ground state's moments on neptunium are the spins alone, without the orbital moments that spin–orbit coupling brings. The real moments on neptunium, and their order, may be quite different, and in many such metals they vanish.", "DFT can miss strong correlation in the 5f bands of neptunium, so the real states at the Fermi level may be quite different.", "r²SCAN can give a metal moments that are too large, or that the real one lacks, and can choose the wrong order."], "caution": "Some of these results are doubtful; see the notes after them.", "structure": {"cell": {"a": 8.322}, "sites": [["K", "4a", 0, 0, 0], ["Np", "4b", 0.5, 0.5, 0.5], ["B", "48g", 0.1011, 0.25, 0.25]], "relaxed_in": "r²SCAN", "starting_structure": "a calculated one from the Alexandria database"}, "values": {"sites": {"K": {"Vzz_1e21_V_per_m2": 0.04}, "Np": {"Vzz_1e21_V_per_m2": null}, "B": {"Vzz_1e21_V_per_m2": -1.18, "asymmetry": 0.34, "Vzz_axis": "along ⟨100⟩ (towards a neighbouring B)", "isotope": "11B", "quadrupole_coupling_size_MHz": 1.16, "highest_NQR_line_MHz": 0.591}}}, "ground_state": {"method": "r²SCAN", "program": "dft", "energy_above_hull_meV_per_atom": 0, "magnetic_order": "antiferromagnetic", "kind_of_order_is_decided_in_this_method": false}, "notes_on_the_results": {"notes": ["In 10²¹ V/m², Vzz comes out as +3.81 (asymmetry 0.00) at Np. That isn't given as a value, since the f shell may be partly filled, and this calculation can't be relied on for which of its orbitals are filled.", "By Löwdin's projections, B's p orbital along the axis of Vzz holds 0.93 electrons, and the two across it 0.77 each on average. These counts move charge from anions to cations, so they compare only between sites with like neighbours, and to about 0.03 electron. In our tests an imbalance of under 0.2 electron followed the gradient poorly.", "At K, a coarser mesh of k-points may change the gradient by up to a quarter, or by 0.04 × 10²¹ V/m² where it is small.", "At K the asymmetry comes out as 0.00, and 39K's coupling and highest NQR line as 0.057 and 0.029 MHz. Only Vzz is given as a value, and it shows only that the gradient is near zero, since in a metal so small a one may be mostly the k-mesh's noise.", "The remaining notes are on the crystal's structure and ground state.", "Its orders lie further apart than couplings of spins could put them, mostly by their fillings of the 5f orbitals, so the order is in doubt."]}, "run_times": {"this_property": ["r²SCAN single point with electric field gradients, 2 runs (28 atoms, spin-polarised): 23 s (196 k-points) and 27 s (392 k-points) on 16 vCPUs (AMD EPYC).", "r²SCAN single point (28 atoms, 338 k-points, spin-polarised): 71 s on 16 vCPUs (Intel Xeon).", "Together these used 32 vCPU-minutes."]}}